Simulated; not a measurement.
{"formula": "CaPd2Sb2", "space_group": "P4/nmm", "property": "optical response and colour of a metal", "method": {"name": "r²SCAN", "program": "dft", "known_error": "In our tests on 21 metals, its reflectance near 633 nm missed the measured one by 4 percentage points in the median, but by 19 to 28 in copper, TiN and AuAl₂, and in an earlier test by 38 in VN."}, "notes": ["The spectrum is that of independent particles, without local fields or spin–orbit coupling. The free electrons' damping isn't calculated, but taken as 0.1 eV. The transitions between bands are smeared by 0.1 eV, and their lifetimes, which would smooth peaks and dips, are left out.", "A reflectance is a flat surface's at normal incidence, and the colour is that of its mirror reflection in daylight. They and ε are means over polarisations. The film is free-standing and has that mean ε, and the sunlight is AM1.5G. The sphere is far smaller than the wavelength, and a value for a range is a mean over photon energy. The dip is the lowest clear local minimum from 390 to 750 nm, and its place is only rough.", "The lowest plasmon is taken as the first energy at which ε₁ rises through zero with an ε₂ under 2, or under 5 if that zero is sharp. The strongest peak of energy loss can lie far higher."], "caution": "The crystal's structure or ground state is in some doubt; see the notes after the results.", "values": {"unscreened_plasma_energy_of_free_electrons_eV": 4.26, "least_unscreened_plasma_energy_over_polarisations_eV": 3.69, "polarisation_of_plasmon_and_onset": "across c", "lowest_plasmon_eV": 2.42, "interband_onset_eV": null, "width_of_clear_window_above_plasmon_eV": 0.0, "reflectance_percent": {"450 nm": 29, "550 nm": 48, "633 nm": 63, "650 nm": 64}, "permittivity_at_633_nm": {"ε1": -7.1, "ε2": 7.7}, "dip_in_reflectance": {"wavelength_nm": 480, "reflectance_percent": 25}, "interband_ε2": {"0.5 eV": 89, "0.75 eV": 46, "1 eV": 29, "1.25 eV": 24, "1.5 eV": 14, "2 eV": 7.1, "3 eV": 9.1, "5 eV": 7.4}, "plasmonic_quality_−ε1/ε2_at_633_nm": 0.92, "colour_CIELAB": {"L*": 75, "a*": 12, "b*": 24, "C*": 26}, "sunlight_absorbed_by_an_opaque_piece_percent": 38, "daylight_through_a_10_nm_film_percent": 56, "width_of_hyperbolic_range_eV": 0.0, "absorption_of_a_small_sphere_in_water_um2_per_um3": {"400 to 700 nm": 28, "700 to 1350 nm": 5.5}, "mean_interband_ε2_from_800_to_2500_nm": 38}, "structure": {"origin_choice": 2, "cell": {"a": 4.559, "c": 10.885}, "sites": [["Ca", "2c", 0.25, 0.25, 0.2335], ["Pd", "2a", 0.75, 0.25, 0], ["Pd", "2c", 0.25, 0.25, 0.6325], ["Sb", "2b", 0.75, 0.25, 0.5], ["Sb", "2c", 0.25, 0.25, 0.8705]], "relaxed_in": "r²SCAN", "starting_structure": "a calculated one from the Alexandria database"}, "ground_state": {"method": "r²SCAN", "program": "dft", "energy_above_hull_meV_per_atom": 29, "magnetic_order": "none"}, "notes_on_the_results": {"notes": ["The free electrons' plasma energy is 4.26 eV (4.5 across c and 3.7 along c). The plasmon is given for light polarised across c, where the crystal conducts best. With the transitions between bands, the lowest plasmon lies at 2.42 eV, where that polarisation's ε₁ rises through zero and ε₂, with the free electrons' part, is 4.2. With such a loss a zero counts only if its width is under a fifth of its energy, and this one's width is 0.48 eV. By axis, the lowest plasmons are: 2.42 eV across c and none under 8 eV (a zero at 2.51 eV is too damped) along c.", "Up to 8 eV, the mean ε₂ of the transitions between bands has a local peak of 8.9 at 3.1 eV. For light polarised across c, the ε₂ of the transitions between bands is already over 1 at 0.3 eV, the lowest energy that is looked at, so no onset is given. It is over 1 at the plasmon, so no clear window, in which it would stay under 1, opens there.", "At 633 nm, depending on the polarisation, it reflects 64% across c and 61% along c, a contrast of 3 points.", "Between 0.5 and 5 eV, a small sphere of it in water absorbs with its most prominent peak at 2.27 eV, where its cross-section for each volume is 49 μm² per μm³ and ε is −2.6 + 4.4i for the polarisation that absorbs most. By 5 eV that cross-section has risen further, to 59. The sphere's plasmon needs ε₁ near −3.5 and a small ε₂.", "From 6.00 eV to 6.83 eV, ε₁ is negative for one polarisation and positive for another, and that is the widest of several such stretches. But to count as hyperbolic it has to be larger in size than ε₂ in both, and no such range is 0.05 eV wide. Within that stretch it comes nearest at 6.22 eV, where ε is −0.95 + 5.1i across c and 0.82 + 4.4i along c.", "The remaining notes are on the crystal's structure and ground state.", "Learned potentials relaxed some other structures of this formula and put them higher, and DFT didn't calculate them, so one may still be lower."]}, "run_times": {"this_property": ["r²SCAN single point with independent-particle optics (10 atoms, 256 k-points, 128-point k-mesh for the optics, 172 bands, k·p interpolation between the k-points): 2.5 min on 4 vCPUs (AMD EPYC)."]}}